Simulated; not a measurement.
{"formula": "Ba2Si", "space_group": "Pnma", "property": "pair of antisites", "of": {"defect": "Ba and Si on each other's sites", "charge": 0}, "method": {"name": "r²SCAN supercell, relaxed in a fixed cell", "program": "dft", "known_error": "It wasn't checked against measurement; in our tests larger cells changed it by up to 0.52 eV, and may change it by more where the two atoms aren't neighbours or leave their sites."}, "notes": ["Only the neutral defect was calculated, though in a crystal with a gap a charged one may cost less.", "An element's sites are numbered in the order in which the structure lists them."], "caution": "The crystal's structure or ground state is in some doubt; see the notes after the results.", "structure": {"cell": {"a": 8.465, "b": 5.411, "c": 10.121}, "sites": [["Ba", "4c", 0.0189, 0.25, 0.1715], ["Ba", "4c", 0.1464, 0.25, 0.5835], ["Si", "4c", 0.2492, 0.25, 0.9003]], "relaxed_in": "r²SCAN", "starting_structure": "a calculated one from the Materials Project"}, "values": {"energy_to_exchange_two_nearby_atoms_eV": null}, "ground_state": {"method": "r²SCAN", "program": "dft", "energy_above_hull_meV_per_atom": 0, "magnetic_order": "none"}, "notes_on_the_results": {"notes": ["Its energy isn't settled. Of the 49 atoms over 5.4 Å away, it moves 1 by more than the 0.5 Å that is allowed. The largest such move is Si's 0.56 Å, so the supercell may be too small for it, or the crystal unstable. In a supercell of 72 atoms that repeats every 13.2 Å, the calculation gave 3.11 eV for the exchange of Ba1–Si (3.60 Å). A lone swap's energy in this crystal may be very different, so nothing here counts as a value. Ba1–Si (3.37 Å), Ba2–Si (3.40 Å), Ba2–Si (3.37 Å), Ba2–Si (3.32 Å) and Ba2–Si (5.11 Å) don't count, since on relaxing one of the two atoms goes back to its own site. But the exchange of Ba1–Si (3.37 Å) then leaves another defect, with an atom of Si 2.8 Å from the nearest Si site. That takes only about 2.2 eV, on the relaxation's k-points and with no further check, so the crystal may disorder more easily than its swap suggests.", "The remaining notes are on the crystal's structure and ground state.", "In r²SCAN, a gap as narrow as this crystal's is often half the real one, or less."]}, "run_times": {"this_property": ["The learned potential PET-OMat, relaxations of a supercell with an antisite pair, 2 runs (72 atoms): 38 s (2 defect positions) and 47 s (5 defect positions) on 16 vCPUs.", "r²SCAN relaxation in a fixed cell, 17 runs (72 atoms, 4 k-points): from 37 s (6 steps) to 3.6 min (25 steps) on 16 vCPUs (AMD EPYC), summing to 35 min.", "r²SCAN single point, 18 runs (72 atoms, spin-polarised): from 52 s (4 k-points) to 4.6 min (16 k-points) on 16 vCPUs (AMD EPYC), summing to 29 min.", "r²SCAN single point, 2 runs (12 atoms): 9 s (24 k-points) and 19 s (96 k-points) on 4 vCPUs (AMD EPYC).", "Together these used 17 vCPU-hours.", "Its runs, timed or not, include those on the perfect crystal."]}}